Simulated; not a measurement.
{"fragment": "AlCl3", "formula": "AlCl3", "face": "Mo(110)", "about": "Part of a network of reactions for the thermal atomic layer deposition of Mo on itself. The slab was cut from the crystal at rev-vdW-DF2's lattice (a = 3.149 Å), and is 6.7 Å thick, with its lowest 50% of atoms held. In rev-vdW-DF2's tests of this slab with Cl, CO and an adatom, a finer k-mesh than the energies' moved an energy of adsorption by up to 0.03 eV (1.5%), a wider cell (where the site was the same) by 0.02 eV (0.8%), and more held layers by 0.02 eV (0.9%), where the percentages are of those energies' mean size. ", "method": "Plane-wave PAW DFT. rev-vdW-DF2 made the structures and vibrations, from starts that learned potentials proposed, and r²SCAN+rVV10, optB88-vdW and RPBE are single points on those structures. optB88-vdW is close kin to rev-vdW-DF2, so their agreement shows little, and RPBE has no dispersion, so it binds large fragments too weakly. A star marks what is adsorbed. Each fragment is alone in its cell on a clean face, where a film that grows is crowded and rough. Energies are electronic, with no zero-point energy unless they say so. The slab is Mo64, with its lowest 32 atoms held, in a cell of 1.12 nm² by 25 Å, with a dipole correction. Its k-mesh is 2×2 shifted for structures and 3×3 for energies, which are extrapolated from a Gaussian smearing of 0.2 eV. Each energy had a search for lower electronic states. rev-vdW-DF2's also tested for a magnet, and the other methods have spin only where it found one. Free molecules and solids were relaxed in rev-vdW-DF2 too, in cells and meshes of their own, and each method has one cutoff for them and the slab. Atoms count as bonded within 1.22 times the sum of their covalent radii plus 0.1 Å, and hollows of different stacking aren't told apart. Wavenumbers are with the slab held still, so by the reduced mass the stretch of a bond to one of its atoms is too low, by up to about half where that atom is much the lighter.", "search": "The learned potential PET-MAD relaxed 112 starts, which were made by bringing the free molecule down onto the face, and as that could put its centre on the slab, 48 more that were docked. It then tried 64 changes to the lowest. Another learned potential relaxed 144 more starts. DFT relaxed 3 of the proposed structures.", "known_errors": ["Against 9 binding energies of H, O and small molecules on Ru, Rh and Ir, derived from measurements, the mean absolute error was 0.33 eV (29% of the mean size) in rev-vdW-DF2, 0.49 (43%) in r²SCAN+rVV10, 0.33 (29%) in optB88-vdW and 0.29 (25%) in RPBE. In rev-vdW-DF2, all of them were too strong. RPBE's error is mostly that of NH₃ and two alkanes, which it binds too weakly or not at all. In rev-vdW-DF2, 7 differences between them of over 0.2 eV (0.61 on average) were 25% off, and 100% had the right sign. So rev-vdW-DF2 missed our pass mark (0.2 eV and 25%, with differences under 50% off and 85% right in sign). Trends between faces are barely tested. No measured case had a halogen, a precursor or a large ligand, or was on Mo or a compound.", "In all 26 whole reactions that were checked against tabulated enthalpies (of metal halides, carbonyls and RuO₄), all four methods put the way from the gaseous precursor to the film too far uphill, by a mean 1.6 to 1.9 eV a molecule (47% to 57% of the mean size). Their spread doesn't show this error, and how it's shared among the steps is unknown.", "A random 75 early fragments were searched again, about three times as hard and from another seed. In rev-vdW-DF2 that found a state over 0.1 eV lower (3% of a mean formation energy) in 6 of them, by at most 0.8 eV. The larger ones among them had had about 50 to 65 starts on PET-MAD, where later ones have 112."], "first_starts_that_became_something_else_on_PET-MAD": {"AlCl* + 2 Cl*": 71, "AlCl2* + Cl*": 13}, "adsorption_energy_eV": {"reaction": "AlCl3(g) → AlCl3*", "rev-vdW-DF2": -2.45, "r²SCAN+rVV10": -2.73, "optB88-vdW": -2.43, "RPBE": -1.31, "range": "1.42 eV, 64% of their mean size (0.30 eV without RPBE)", "signs": "agree"}, "formation_energy_eV": {"reaction": "Al(solid) + 3 HCl(g) → AlCl3* + 1.5 H2(g)", "rev-vdW-DF2": -5.46, "r²SCAN+rVV10": -5.86, "optB88-vdW": -5.72, "RPBE": -4.2, "range": "1.66 eV, 31% of their mean size (0.40 eV without RPBE)", "signs": "agree"}, "desorption": {"about": "Whole, by detailed balance with an ideal gas, assuming that every collision sticks with no barrier, on 15 sites a nm². It may react sooner. The adsorbate's atoms vibrate harmonically on a rigid slab, with imaginary modes and those under 50 cm⁻¹ raised to that, which understates the entropy of what is loosely bound.", "°C": [200, 300, 400], "rev-vdW-DF2_zero_point_change_on_adsorbing_eV": 0.01, "free_energy_of_adsorption_at_10_Pa_eV": {"rev-vdW-DF2": [-1.22, -0.97, -0.73], "r²SCAN+rVV10": [-1.5, -1.26, -1.02], "optB88-vdW": [-1.2, -0.95, -0.71], "RPBE": [-0.07, 0.17, 0.41]}, "log10_rate_constant_per_s": {"rev-vdW-DF2": [-9.1, -4.7, -1.7], "r²SCAN+rVV10": [-12.1, -7.2, -3.8], "optB88-vdW": [-8.9, -4.6, -1.6], "RPBE": [3.1, 5.3, 6.9], "range": [15.2, 12.5, 10.7], "range_without_RPBE": [3.2, 2.6, 2.2]}}, "in_rev-vdW-DF2": {"bonded": "Al to 3 Mo; Cl to 1 Mo (×3)", "bonds_to_the_slab_Å": {"Al1–Mo(s)": [2.67, 2.75, 2.75], "Cl2–Mo(s)": [2.73], "Cl3–Mo(s)": [2.75], "Cl4–Mo(s)": [2.73]}, "own_bonds_Å": {"Al1–Cl2": 2.19, "Al1–Cl3": 2.21, "Al1–Cl4": 2.19}, "bader_charge_e": -0.51, "bader_charges_e": {"Al1": 1.78, "Cl2": -0.77, "Cl3": -0.76, "Cl4": -0.77}, "work_function_eV": {"clean": 4.84, "with_it": 4.77}, "d_band_centre_of_the_bonded_atoms_when_clean_eV": -0.21, "largest_move_of_a_slab_atom_Å": 0.09, "wavenumbers_cm-1": "49 52 64 98 105 106 110 134 236 335 435 453", "structure_Å": "Al1 0.00 0.00 2.17; Cl2 1.91 0.90 2.77; Cl3 -1.75 1.23 2.74; Cl4 -0.21 -2.10 2.77; Mo(s) -0.38 -1.73 0.07; Mo(s) -1.31 0.92 0.04; Mo(s) 1.50 0.94 0.07"}, "doubts": ["Some of these results are doubtful; see the notes after them."], "notes_on_the_results": {"doubts": ["In DFT 1 of its 3 starts didn't stay whole, and the lowest of those became AlCl2* + Cl*, so this minimum may be a high and short-lived one, whose energy is no guide to how strongly the face binds it."]}, "run_times": ["a search for a fragment's poses with the learned potential PET-MAD (68 atoms): 406 s on 16 vCPUs (AMD EPYC).", "relaxations with a learned potential, and not DFT (68 atoms): 26 s on one shared H100.", "rev-vdW-DF2 relaxation of a slab, 4 runs (64 to 68 atoms): 29 to 613 s each on 16 vCPUs (AMD EPYC, Intel Xeon).", "rev-vdW-DF2 single point on a slab, with a search for lower electronic states, 3 runs (64 to 68 atoms): 20 to 495 s each on 16 vCPUs (AMD EPYC).", "r²SCAN+rVV10 single point on a slab, with a search for lower electronic states, 2 runs (64 to 68 atoms): 166 to 280 s each on 16 vCPUs (AMD EPYC, Intel Xeon).", "optB88-vdW single point on a slab, with a search for lower electronic states, 2 runs (64 to 68 atoms): 41 to 111 s each on 16 vCPUs (AMD EPYC, Intel Xeon).", "RPBE single point on a slab, with a search for lower electronic states, 2 runs (64 to 68 atoms): 45 to 117 s each on 16 vCPUs (AMD EPYC, Intel Xeon).", "rev-vdW-DF2 force constants of an adsorbate by finite differences in the DFT code (68 atoms): 301 s on 16 vCPUs (AMD EPYC)."]}